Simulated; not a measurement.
{"formula": "Mn2Ni3Al", "space_group": "P-3m1", "property": "relaxed structure and formation energy", "method": {"name": "r²SCAN", "program": "dft", "known_error": "On magnetic metals in our tests, it missed measured formation enthalpies by 0.08 eV per atom and volumes by 2% on average. Its competing phases and elements may have used any of our builds. Put on one zero, their energies agreed within 0.13 meV per atom in nine of ten, but about one magnetic run in fifty ended in another state."}, "notes": ["A learned potential took the relaxation's first steps, and DFT finished it. No distortion of lower symmetry was looked for, except any that an order of spins or orbitals brings, so the crystal may be unstable against one.", "The hull is built from a list of measured and predicted phases of these elements, in the same method. Most of those were relaxed by a learned potential and then loosely by DFT, which in a few left the potential's cell as it was.", "In our tests the cohesive energies of 22 transition metals missed by 0.4 eV per atom on average, and a compound carries its elements' errors in proportion.", "The states at the Fermi level are averaged over about 0.1 eV.", "A label such as Mn1 counts that element's sites, in the structure's order.", "The formation energy is relative to antiferromagnetic δ-Mn (lower in r²SCAN than its usual form), ferromagnetic fcc Ni and fcc Al.", "Our list of phases has no other structure of this formula, so none was compared.", "r²SCAN can give a metal moments that are too large, or that the real one lacks, and can choose the wrong order.", "r²SCAN's large moments on Mn made several metals' volumes over 5% too large in our tests."], "values": {"formation_energy_eV_per_atom": -0.422, "energy_above_hull_meV_per_atom": 11, "cohesive_energy_eV_per_atom": 4.42, "band_gap_eV": 0.0, "states_at_fermi_level_per_eV_per_atom": 0.72, "unenhanced_sommerfeld_coefficient_mJ_per_K2_per_mol_of_atoms": 1.69, "density_g_per_cm3": 7.14, "volume_Å3_per_atom": 12.12, "magnetic_order": "ferromagnetic", "kind_of_order_is_decided_in_this_method": true, "net_moment_μB_per_formula_unit": 9.6, "dimensions_of_bonding": 3, "is_polar": false, "nearest_neighbours_Å": {"Ni–Al": 2.49, "Mn–Ni": 2.5}, "neighbours": {"Mn1": "8 Ni (6 at 2.51 and 2 at 2.53 Å) and 6 Mn at 2.91 Å", "Mn2": "8 Ni at 2.50 Å and 6 Al at 2.89 Å", "Mn3": "8 Ni (4 at 2.50, 3 at 2.51 and 1 at 2.53 Å), 3 Al at 2.89 Å and 3 Mn at 2.91 Å", "Ni1": "5 Mn (4 at 2.50 and 1 at 2.53 Å), 3 Al at 2.50 Å and 6 Ni (3 at 2.89 and 3 at 2.90 Å)", "Ni2": "4 Al (1 at 2.49 and 3 at 2.51 Å), 4 Mn at 2.50 Å and 6 Ni (3 at 2.88 and 3 at 2.89 Å)", "Ni3": "7 Mn (6 at 2.51 and 1 at 2.53 Å), 1 Al at 2.52 Å and 6 Ni at 2.90 Å", "Al": "8 Ni at 2.49 to 2.52 Å and 6 Mn at 2.89 Å"}, "lowest_mixture_of_other_formulas": [{"formula": "Ni2MnAl", "space_group": "I4/mmm", "share_of_atoms": 0.667, "formation_energy_eV_per_atom": -0.505, "structure_is_by_analogy": true}, {"formula": "MnNi", "space_group": "Pm-3m", "share_of_atoms": 0.333, "formation_energy_eV_per_atom": -0.292, "structure_is_from": "the Materials Project"}], "energy_above_that_mixture_meV_per_atom": 11}, "structure": {"cell": {"a": 4.09, "c": 10.042}, "sites": [["Mn", "1a", 0, 0, 0], ["Mn", "1b", 0, 0, 0.5], ["Mn", "2d", "1/3", "2/3", 0.1688], ["Ni", "2c", 0, 0, 0.2514], ["Ni", "2d", "1/3", "2/3", 0.4179], ["Ni", "2d", "1/3", "2/3", 0.9164], ["Al", "2d", "1/3", "2/3", 0.6657]], "relaxed_in": "r²SCAN", "before_relaxation": {"source": "a calculated one from the Alexandria database", "space_group": "P-3m1", "cell": {"a": 4.101, "c": 10.067}, "sites": [["Mn", "1a", 0, 0, 0], ["Mn", "1b", 0, 0, 0.5], ["Mn", "2d", "1/3", "2/3", 0.1682], ["Ni", "2c", 0, 0, 0.2508], ["Ni", "2d", "1/3", "2/3", 0.4179], ["Ni", "2d", "1/3", "2/3", 0.9173], ["Al", "2d", "1/3", "2/3", 0.6662]]}}, "run_times": {"relaxation_and_ground_state": ["The learned potential PET-OMat, first guess at the structure, which DFT may not use (12 atoms): 13 s on 4 vCPUs (AMD EPYC).", "r²SCAN single point, 9 runs (12 atoms, spin-polarised): from 11 s (72 k-points) to 28 s (243 k-points, light settings) on 4 vCPUs (AMD EPYC), summing to 3.0 min.", "r²SCAN single point, 9 runs (spin-polarised): from 11 s (12 atoms, 576 k-points) to 51 s (48 atoms, 72 k-points, light settings) on 16 vCPUs (AMD EPYC), summing to 3.3 min.", "r²SCAN relaxation, 5 runs (spin-polarised): from 12 s (12 atoms, 243 k-points, 5 steps) to 38 s (24 atoms, 140 k-points, 6 steps) on 16 vCPUs (AMD EPYC), summing to 1.8 min.", "r²SCAN single point with band energies (12 atoms, 576 k-points, bands at 206 k-points, spin-polarised): 26 s on 16 vCPUs (AMD EPYC).", "Together these used 1.7 vCPU-hours."]}}